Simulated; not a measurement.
{"formula": "Bi2IrO6", "space_group": "P4_2/mnm", "property": "band gap", "method": {"name": "HSE06, without phonons or spin–orbit coupling", "program": "dft", "known_error": "In our tests HSE06 left no gap in two magnets that are measured to have one of about 1 eV or more."}, "notes": ["The calculation keeps the crystal's symmetry, so it could miss a gap that needs orbitals or charges to order, or atoms to pair.", "Spin–orbit coupling, which is left out, can open a gap in a partly filled 4d or 5d shell.", "An atomic sphere holds only a third to three quarters of a 4d or 5d ion's spin.", "The remaining notes are on the crystal's structure and ground state.", "Without a U, r²SCAN can turn an insulating oxide or halide with moments into a metal.", "The magnetic orders were compared without spin–orbit coupling, which is strong on Ir, and can change which is lowest.", "r²SCAN can give a metal moments that are too large, or that the real one lacks, and can choose the wrong order."], "caution": "The crystal's structure or ground state is in some doubt; see the notes after the results.", "values": {"band_gap_eV": 0.0, "sizes_of_the_largest_moments_within_atomic_spheres_μB": {"Ir": 0.78, "O": 0.2}}, "structure": {"cell": {"a": 5.003, "c": 10.126}, "sites": [["Bi", "4e", 0, 0, 0.3322], ["Ir", "2a", 0, 0, 0], ["O", "4f", 0.2708, 0.2708, 0], ["O", "8j", 0.3192, 0.3192, 0.3508]], "relaxed_in": "r²SCAN", "starting_structure": "a calculated one from the Open Quantum Materials Database"}, "ground_state": {"method": "r²SCAN", "program": "dft", "energy_above_hull_meV_per_atom": 57, "band_gap_eV": 0.0, "band_gap_with_spin_orbit_eV": 0.0, "magnetic_order": "antiferromagnetic"}, "notes_on_the_results": {"notes": ["The valence and conduction bands overlap, by at least 0.52 eV.", "The remaining notes are on the crystal's structure and ground state.", "Another structure of this formula, one built by analogy with a form of Bi₂OsO₆, in space group Pc, lies 41 meV per atom below the crystal."]}, "run_times": {"this_property": ["HSE06 single point with band energies, 2 runs (36 atoms, 32 k-points, bands at 6 k-points, spin-polarised): 12 to 19 min each on 32 vCPUs.", "PBEsol+U single point, 5 runs (36 atoms, 4 k-points, spin-polarised): 10 to 28 s each on 4 vCPUs, summing to 73 s.", "PBEsol+U search for the lowest filling of the orbitals (36 atoms, 4 k-points, spin-polarised, light settings): 28 s on 4 vCPUs (Intel Xeon).", "Together these used 17 vCPU-hours."]}}